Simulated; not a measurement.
{"formula": "Sr2Cu2ZnO2S2", "space_group": "I4/mmm", "property": "Seebeck coefficient against doping and temperature", "of": {"carriers": "holes"}, "method": {"name": "Boltzmann equation at a constant relaxation time, on HSE06's bands with spin–orbit coupling, as our own script fitted them to its levels and r²SCAN's", "program": "The DFT code and BoltzTraP2 26.3.1", "known_error": "In our only tests with gaps over 1 eV in r²SCAN, on three oxides and TiCoSb, whose gaps reach 2.2 eV, it fell short of all 14 measured coefficients, typically by a third. Our checks add no k-points between the lines that a note describes, so a value can occasionally be off by several times what they show, above all where many bands cross near an edge, as in a supercell."}, "notes": ["Each mass is that of one parabolic band with as many holes and the same conductivity or Seebeck coefficient.", "While one sign of carrier conducts, the coefficient depends on how the relaxation time changes with energy, and not on its length. The second set of values has scattering in proportion to the density of states, which in doped crystals missed measurements by more, nearly always falling short, and sometimes had the wrong sign.", "Doping only moves the Fermi level in the static crystal's bands, which is crude at 10²¹ per cm³. Phonon drag and polarons are left out, and whether the crystal can be so doped or so heated isn't calculated.", "The remaining notes are on the crystal's structure and ground state.", "r²SCAN puts Cu's and Ag's filled d levels too high, so such a compound's gap is typically 0.6 to 1.1 eV too narrow, and can close."], "caution": "Some of these results are doubtful; see the notes after them.", "values": {"net_doping_per_cm3": [1e+18, 1e+19, 1e+20, 1e+21], "seebeck_coefficient_microvolt_per_K": {"300 K": [523, 326, 138, 67], "600 K": [632, 434, 247, 112], "900 K": [704, 506, 314, 147]}, "seebeck_coefficient_with_scattering_by_density_of_states_microvolt_per_K": {"300 K": [507, 308, 106, 17], "600 K": [562, 363, 166, 34], "900 K": [615, 417, 221, 67]}, "seebeck_coefficient_by_axis_microvolt_per_K": {"a": {"300 K": [523, 326, 138, 67], "600 K": [631, 434, 246, 111], "900 K": [704, 506, 313, 146]}, "c": {"300 K": [null, null, null, null], "600 K": [null, null, null, null], "900 K": [null, null, null, null]}}, "conductivity_over_relaxation_time_1e18_per_ohm_m_s": {"300 K": [0.041, 0.41, 4.0, 28], "600 K": [0.035, 0.35, 3.4, 27], "900 K": [0.03, 0.3, 2.9, 25]}, "conductivity_over_relaxation_time_by_axis_1e18_per_ohm_m_s": {"a": {"300 K": [0.061, 0.61, 6.0, 42], "600 K": [0.053, 0.53, 5.1, 40], "900 K": [0.045, 0.45, 4.4, 37]}, "c": {"300 K": [null, null, null, null], "600 K": [null, null, null, null], "900 K": [null, null, null, null]}}, "fermi_level_below_the_valence_band_top_eV": {"300 K": [-0.1, -0.04, 0.04, 0.19], "600 K": [-0.26, -0.14, -0.01, 0.18], "900 K": [-0.44, -0.26, -0.08, 0.15]}, "conductivity_mass_in_electron_masses": {"300 K": [0.69, 0.69, 0.71, 0.99], "600 K": [0.79, 0.8, 0.83, 1.1], "900 K": [0.94, 0.94, 0.96, 1.1]}, "seebeck_mass_in_electron_masses": {"300 K": [1.3, 1.2, 1.2, 2.3], "600 K": [1.5, 1.5, 1.5, 2.1], "900 K": [1.7, 1.7, 1.8, 2.0]}, "highest_power_factor_over_relaxation_time_1e10_W_per_m_K2_s": {"300 K": 13, "600 K": 34, "900 K": 54}, "doping_at_that_power_factor_per_cm3": {"300 K": 8e+20, "600 K": 8e+20, "900 K": 1e+21}, "seebeck_coefficient_at_that_power_factor_microvolt_per_K": {"300 K": 75, "600 K": 122, "900 K": 150}, "with_a_coefficient_of_at_least_100_microvolt_per_K": {"highest_power_factor_over_relaxation_time_1e10_W_per_m_K2_s": {"300 K": 8.0}, "doping_at_that_power_factor_per_cm3": {"300 K": 2e+20}, "seebeck_coefficient_at_that_power_factor_microvolt_per_K": {"300 K": 101}}, "gap_of_these_bands_eV": 2.29}, "structure": {"cell": {"a": 3.99, "c": 17.769}, "sites": [["Sr", "4e", 0, 0, 0.4081], ["Cu", "4d", 0, 0.5, 0.25], ["Zn", "2a", 0, 0, 0], ["O", "4c", 0, 0.5, 0], ["S", "4e", 0, 0, 0.1737]], "relaxed_in": "r²SCAN", "starting_structure": "a calculated one from the Materials Project"}, "ground_state": {"method": "r²SCAN", "program": "dft", "energy_above_hull_meV_per_atom": 76, "magnetic_order": "none"}, "notes_on_the_results": {"notes": ["The bands are r²SCAN's, corrected by a fit to HSE06's own levels at 51 k-points. Near the edges the fit misses a point that is left out of it by about 4 meV, on average.", "The bands have a gap of 2.29 eV, against a gap of 1.28 eV in r²SCAN with spin–orbit coupling.", "Within 0.3 eV of their top, the valence bands have maxima at the zone-boundary point k = (0.5, 0.5, 0) (one valley) and at Γ (one valley, shared by 2 bands, 0.12 eV lower). Here k is in the reciprocal axes of the conventional cell. Valleys with a barrier of under 15 meV between them count as one. Where two bands cross, the interpolation can make the crossing look like a valley.", "The sums count the calculated bands' states within 1.2 eV of the band edges, with BoltzTraP2's limit on the Fermi function's argument (fd._FD_XMAX) set to 60. For the second set, our script finds the mean squared velocity at each energy in bins of 0.005 meV, on up to eight randomly shifted k-meshes.", "BoltzTraP2 interpolated the bands from 359 k-points that symmetry leaves distinct, and misses further points near the edges by about 1 meV. The crystal's lattice planes lie up to 8.9 Å apart, so each k-point near a band edge was put on a line of 16 across the zone, at right angles to those planes. As a check, the sums were repeated with lines of half as many, and with a Fourier series that is smoother from one line to the next, each time with other random shifts. That changes the given tables of Seebeck coefficients and conductivities by 2% or less, with a coefficient's size taken as at least 86 μV/K and at most 500. The values along an axis are null wherever it conducts under 2% as well as the best, since the fit's errors of a few meV can exceed the bands' own dispersion along it.", "The values without an axis are for grains of all orientations side by side. It can conduct under 5% as well along c as it does at best, so the coefficient there is of little use.", "The highest power factor is sought among the dopings of 10¹⁷ to 10²¹ per cm³ that give the coefficient the carriers' own sign, and leave the Fermi level within 0.5 eV of the gap. At 300 K its coefficient is under 100 μV/K in size, so the carriers' own conduction of heat would leave a poor thermoelectric."]}, "run_times": {"this_property": ["r²SCAN+SOC single point with band energies, 6 runs (9 atoms, 64 k-points): from 10 s (bands at 25 k-points) to 36 s (bands at 99 k-points) on 16 vCPUs, summing to 2.1 min.", "r²SCAN+SOC single point with band energies (9 atoms, 64 k-points, bands at 6 k-points): 18 s on 4 vCPUs (AMD EPYC).", "Gaussian-process model of a hybrid's correction to the bands, 3 runs: 2 s each on 4 vCPUs (AMD EPYC), summing to 6 s.", "HSE06+SOC single point with band energies, 2 runs (9 atoms, 25 k-points, light settings): 65 s (bands at 20 k-points) and 93 s (bands at 25 k-points) on 16 vCPUs (AMD EPYC).", "BoltzTraP2, band interpolation and Boltzmann transport, 3 runs (9 atoms, 7 bands): from 25 s to 30 s (both of those: 359 irreducible k-points) on 4 vCPUs (AMD EPYC), summing to 82 s.", "BoltzTraP2, band interpolation and search for valleys (9 atoms, 7 bands, 167 irreducible k-points): 6 s on 4 vCPUs (AMD EPYC).", "Together these used 83 vCPU-minutes."]}}